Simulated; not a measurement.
{"formula": "Ti2Ir5ZnB2", "space_group": "P4/mbm", "property": "altermagnetism and spin splitting", "method": {"name": "r²SCAN", "program": "dft", "known_error": "Its classing of a given order agreed with a second analysis for all 137 antiferromagnets in our tests, so it is as sure as the calculated order and structure."}, "notes": ["In the calculated order, spins are parallel out to 2.98 Å, and opposed in all of the Ti–Ti pairs at 4.62 Å and in half at 4.82 Å. The real crystal's pattern can be another.", "The values leave out spin–orbit coupling."], "caution": "Some of these results are doubtful; see the notes after them.", "structure": {"cell": {"a": 9.248, "c": 2.981}, "sites": [["Ti", "4g", 0.1765, 0.6765, 0], ["Ir", "2c", 0, 0.5, 0.5], ["Ir", "8j", 0.071, 0.2154, 0.5], ["Zn", "2a", 0, 0, 0], ["B", "4g", 0.3738, 0.8738, 0]], "relaxed_in": "r²SCAN", "starting_structure": "a calculated one from the Alexandria database"}, "values": {"is_altermagnet": false, "largest_spin_moment_within_a_sphere_μB": 0.34, "best_other_order_less_best_altermagnet_meV_per_magnetic_atom": -3.6}, "ground_state": {"method": "r²SCAN", "program": "dft", "energy_above_hull_meV_per_atom": 30, "magnetic_order": "antiferromagnetic", "kind_of_order_is_decided_in_this_method": false}, "notes_on_the_results": {"notes": ["It isn't an altermagnet, since an inversion takes one spin's atoms to the other's, which makes the two spins' bands the same at every k-point. Of the orders that were searched, the best altermagnet lies within 4 meV per Ti of it, which is too close to rank. That compares the best order of each sort on the structure and k-points of the search's rougher runs, and so leaves out what each gains by relaxing.", "The remaining notes are on the crystal's structure and ground state.", "The magnetic order is undecided, since the lowest states are too close to rank with confidence. DFT often gives a metal weak moments that the real one lacks, so this one's may not be real."]}}